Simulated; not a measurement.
{"series": "On fluorinated bixbyite In₂O₃(111), with 3.4 F per nm², a compound of Al hands one CH₃ to one In atom, and leaves with one of the surface's halogen atoms", "what_changes": "the ligands that stay", "about": "These values are gathered from the members' own records, and the series may have further members that aren't given here. A pair of members is compared in the methods that have both. The methods disagree on it if two put it in opposite orders, each by more than any stated margin, and it's otherwise too close to tell if one is within that margin. Signs are counted likewise. A percentage is null where the mean size is within the margin. Agreement between methods doesn't show that they're right.", "quantities": [{"quantity": "the barrier from the lowest earlier minimum on the surface to the saddle, in eV", "methods_and_checks": ["A model of a step in thermal atomic layer etching. Materials and reagents are varied systematically, so this pair needn't be a known or workable etch. A star marks what is bound to the surface. Each gas is the one written molecule, though some would condense or form dimers, as those of Al and Ga do strongly. Plane-wave PAW DFT on slabs in the DFT code, with no zero-point terms. A learned potential proposed the structures, r²SCAN+rVV10 converged them, and any other method is a single point on those. This sort missed our check against the temperatures at which chlorosilanes begin to exchange Cl for F on fluoride powders, which tests only an order. Over 14 cases, the path's highest point over the free reagent in r²SCAN+rVV10 put 16 of 22 like pairs (73%) in the measured order, where the mark was 75% and chance gives 50%. No other reagent or sort of surface was tested. Si(CH₃)₄, which doesn't react, lay above SiCl₄ on 5 of the 5 fluorides that have both values, where the mark was 5 of 6. No single step's measured barrier was found. RPBE has no dispersion term, so can put a state that dispersion binds, as it does a large adsorbed molecule, far too high. The methods' agreement is therefore also counted without it. A search with twice the effort and another seed led DFT to a highest saddle or a product over 0.1 eV lower in 8 of 28 repeated cases (by up to 1.19 eV), and to another sort of outcome in 3. On bare oxides alone, it found a lower one in 4 of 7. "], "members": [{"member": "Al(CH₃)₃", "note": "F* + Al(CH₃)₃ → CH₃* + AlF(CH₃)₂. Al goes to a bridging F that isn't bonded to that In atom. The Al–F bond is already made at the path's start, and its forming may have a barrier. In r²SCAN+rVV10 this path's own products lie 0.6 eV above the saddle. Its own record lists a doubt. It counts from the gas bound at another site.", "r²SCAN+rVV10": 1.41, "HSE06-D3(BJ)": 1.42, "rev-vdW-DF2": 1.25, "RPBE": 0.94}, {"member": "AlCl(CH₃)₂", "note": "F* + AlCl(CH₃)₂ → CH₃* + AlFCl(CH₃). Al goes to a bridging F of the same In atom. The Al–F bond is already made at the path's start, and its forming may have a barrier. In r²SCAN+rVV10 this path's own products lie 0.7 eV above the saddle. No path was converged up to one of its minima, so a higher saddle may lie there. Its own record lists a doubt. It counts from the gas bound at another site.", "r²SCAN+rVV10": 1.75, "HSE06-D3(BJ)": 1.77, "rev-vdW-DF2": 1.6, "RPBE": 1.66, "ωB97M-V": 1.74}], "agreement": {"margin": 0.03, "all methods but RPBE": {"on_each_member's_sign": {"agree": 2, "disagree": 0}, "on_each_pair's_order": {"agree": 1, "disagree": 0}}, "all methods": {"on_each_member's_sign": {"agree": 2, "disagree": 0}, "on_each_pair's_order": {"agree": 1, "disagree": 0}}, "HSE06-D3(BJ) against r²SCAN+rVV10": {"on_each_member's_sign": {"agree": 2, "disagree": 0}, "on_each_pair's_order": {"agree": 1, "disagree": 0}, "mean_difference": 0.015, "mean_absolute_difference_as_percent_of_the_mean_size": 0.9, "mean_absolute_difference_in_changes_between_members_as_percent_of_their_mean_size": 2.9}, "rev-vdW-DF2 against r²SCAN+rVV10": {"on_each_member's_sign": {"agree": 2, "disagree": 0}, "on_each_pair's_order": {"agree": 1, "disagree": 0}, "mean_difference": -0.155, "mean_absolute_difference_as_percent_of_the_mean_size": 9.8, "mean_absolute_difference_in_changes_between_members_as_percent_of_their_mean_size": 2.9}, "RPBE against r²SCAN+rVV10": {"on_each_member's_sign": {"agree": 2, "disagree": 0}, "on_each_pair's_order": {"agree": 1, "disagree": 0}, "mean_difference": -0.28, "mean_absolute_difference_as_percent_of_the_mean_size": 17.7, "mean_absolute_difference_in_changes_between_members_as_percent_of_their_mean_size": 111.8}}}, {"quantity": "the largest rise on the whole way from the reactants to the products, any desorption included, in eV", "methods_and_checks": ["A model of a step in thermal atomic layer etching. Materials and reagents are varied systematically, so this pair needn't be a known or workable etch. A star marks what is bound to the surface. Each gas is the one written molecule, though some would condense or form dimers, as those of Al and Ga do strongly. Plane-wave PAW DFT on slabs in the DFT code, with no zero-point terms. A learned potential proposed the structures, r²SCAN+rVV10 converged them, and any other method is a single point on those. This sort missed our check against the temperatures at which chlorosilanes begin to exchange Cl for F on fluoride powders, which tests only an order. Over 14 cases, the path's highest point over the free reagent in r²SCAN+rVV10 put 16 of 22 like pairs (73%) in the measured order, where the mark was 75% and chance gives 50%. No other reagent or sort of surface was tested. Si(CH₃)₄, which doesn't react, lay above SiCl₄ on 5 of the 5 fluorides that have both values, where the mark was 5 of 6. No single step's measured barrier was found. RPBE has no dispersion term, so can put a state that dispersion binds, as it does a large adsorbed molecule, far too high. The methods' agreement is therefore also counted without it. A search with twice the effort and another seed led DFT to a highest saddle or a product over 0.1 eV lower in 8 of 28 repeated cases (by up to 1.19 eV), and to another sort of outcome in 3. On bare oxides alone, it found a lower one in 4 of 7. "], "members": [{"member": "Al(CH₃)₃", "note": "F* + Al(CH₃)₃ → CH₃* + AlF(CH₃)₂. Al goes to a bridging F that isn't bonded to that In atom. The Al–F bond is already made at the path's start, and its forming may have a barrier. In r²SCAN+rVV10 this path's own products lie 0.6 eV above the saddle. Its own record lists a doubt.", "r²SCAN+rVV10": 2.55, "HSE06-D3(BJ)": 2.57, "rev-vdW-DF2": 2.07, "RPBE": 1.17}, {"member": "AlCl(CH₃)₂", "note": "F* + AlCl(CH₃)₂ → CH₃* + AlFCl(CH₃). Al goes to a bridging F of the same In atom. The Al–F bond is already made at the path's start, and its forming may have a barrier. In r²SCAN+rVV10 this path's own products lie 0.7 eV above the saddle. No path was converged up to one of its minima, so a higher saddle may lie there. Its own record lists a doubt.", "r²SCAN+rVV10": 3.07, "HSE06-D3(BJ)": 3.11, "rev-vdW-DF2": 2.58, "RPBE": 1.67, "ωB97M-V": 3.02}], "agreement": {"margin": 0.03, "all methods but RPBE": {"on_each_member's_sign": {"agree": 2, "disagree": 0}, "on_each_pair's_order": {"agree": 1, "disagree": 0}}, "all methods": {"on_each_member's_sign": {"agree": 2, "disagree": 0}, "on_each_pair's_order": {"agree": 1, "disagree": 0}}, "HSE06-D3(BJ) against r²SCAN+rVV10": {"on_each_member's_sign": {"agree": 2, "disagree": 0}, "on_each_pair's_order": {"agree": 1, "disagree": 0}, "mean_difference": 0.03, "mean_absolute_difference_as_percent_of_the_mean_size": 1.1, "mean_absolute_difference_in_changes_between_members_as_percent_of_their_mean_size": 3.8}, "rev-vdW-DF2 against r²SCAN+rVV10": {"on_each_member's_sign": {"agree": 2, "disagree": 0}, "on_each_pair's_order": {"agree": 1, "disagree": 0}, "mean_difference": -0.485, "mean_absolute_difference_as_percent_of_the_mean_size": 17.3, "mean_absolute_difference_in_changes_between_members_as_percent_of_their_mean_size": 1.9}, "RPBE against r²SCAN+rVV10": {"on_each_member's_sign": {"agree": 2, "disagree": 0}, "on_each_pair's_order": {"agree": 1, "disagree": 0}, "mean_difference": -1.39, "mean_absolute_difference_as_percent_of_the_mean_size": 49.5, "mean_absolute_difference_in_changes_between_members_as_percent_of_their_mean_size": 3.8}}}, {"quantity": "the saddle's energy from the gas, in eV", "methods_and_checks": ["A model of a step in thermal atomic layer etching. Materials and reagents are varied systematically, so this pair needn't be a known or workable etch. A star marks what is bound to the surface. Each gas is the one written molecule, though some would condense or form dimers, as those of Al and Ga do strongly. Plane-wave PAW DFT on slabs in the DFT code, with no zero-point terms. A learned potential proposed the structures, r²SCAN+rVV10 converged them, and any other method is a single point on those. This sort missed our check against the temperatures at which chlorosilanes begin to exchange Cl for F on fluoride powders, which tests only an order. Over 14 cases, the path's highest point over the free reagent in r²SCAN+rVV10 put 16 of 22 like pairs (73%) in the measured order, where the mark was 75% and chance gives 50%. No other reagent or sort of surface was tested. Si(CH₃)₄, which doesn't react, lay above SiCl₄ on 5 of the 5 fluorides that have both values, where the mark was 5 of 6. No single step's measured barrier was found. RPBE has no dispersion term, so can put a state that dispersion binds, as it does a large adsorbed molecule, far too high. The methods' agreement is therefore also counted without it. A search with twice the effort and another seed led DFT to a highest saddle or a product over 0.1 eV lower in 8 of 28 repeated cases (by up to 1.19 eV), and to another sort of outcome in 3. On bare oxides alone, it found a lower one in 4 of 7. "], "members": [{"member": "Al(CH₃)₃", "note": "F* + Al(CH₃)₃ → CH₃* + AlF(CH₃)₂. Al goes to a bridging F that isn't bonded to that In atom. The Al–F bond is already made at the path's start, and its forming may have a barrier. In r²SCAN+rVV10 this path's own products lie 0.6 eV above the saddle. Its own record lists a doubt.", "r²SCAN+rVV10": -0.65, "HSE06-D3(BJ)": -0.66, "rev-vdW-DF2": -0.36, "RPBE": 0.57}, {"member": "AlCl(CH₃)₂", "note": "F* + AlCl(CH₃)₂ → CH₃* + AlFCl(CH₃). Al goes to a bridging F of the same In atom. The Al–F bond is already made at the path's start, and its forming may have a barrier. In r²SCAN+rVV10 this path's own products lie 0.7 eV above the saddle. No path was converged up to one of its minima, so a higher saddle may lie there. Its own record lists a doubt.", "r²SCAN+rVV10": -0.6, "HSE06-D3(BJ)": -0.69, "rev-vdW-DF2": -0.37, "RPBE": 0.65, "ωB97M-V": -0.6}], "agreement": {"margin": 0.03, "all methods but RPBE": {"on_each_member's_sign": {"agree": 2, "disagree": 0}, "on_each_pair's_order": {"agree": 0, "disagree": 0, "too_close_to_tell": 1}}, "all methods": {"on_each_member's_sign": {"agree": 0, "disagree": 2}, "on_each_pair's_order": {"agree": 0, "disagree": 0, "too_close_to_tell": 1}}, "HSE06-D3(BJ) against r²SCAN+rVV10": {"on_each_member's_sign": {"agree": 2, "disagree": 0}, "on_each_pair's_order": {"agree": 0, "disagree": 0, "too_close_to_tell": 1}, "mean_difference": -0.05, "mean_absolute_difference_as_percent_of_the_mean_size": 8.0, "mean_absolute_difference_in_changes_between_members_as_percent_of_their_mean_size": 160.0}, "rev-vdW-DF2 against r²SCAN+rVV10": {"on_each_member's_sign": {"agree": 2, "disagree": 0}, "on_each_pair's_order": {"agree": 0, "disagree": 0, "too_close_to_tell": 1}, "mean_difference": 0.26, "mean_absolute_difference_as_percent_of_the_mean_size": 41.6, "mean_absolute_difference_in_changes_between_members_as_percent_of_their_mean_size": 120.0}, "RPBE against r²SCAN+rVV10": {"on_each_member's_sign": {"agree": 0, "disagree": 2}, "on_each_pair's_order": {"agree": 1, "disagree": 0}, "mean_difference": 1.23, "mean_absolute_difference_as_percent_of_the_mean_size": 197.6, "mean_absolute_difference_in_changes_between_members_as_percent_of_their_mean_size": 60.0}}}, {"quantity": "the adsorption energy, in eV", "methods_and_checks": ["A model of a step in thermal atomic layer etching. Materials and reagents are varied systematically, so this pair needn't be a known or workable etch. A star marks what is bound to the surface. Each gas is the one written molecule, though some would condense or form dimers, as those of Al and Ga do strongly. Plane-wave PAW DFT on slabs in the DFT code, with no zero-point terms. A learned potential proposed the structures, r²SCAN+rVV10 converged them, and any other method is a single point on those. This sort missed our check against the temperatures at which chlorosilanes begin to exchange Cl for F on fluoride powders, which tests only an order. Over 14 cases, the path's highest point over the free reagent in r²SCAN+rVV10 put 16 of 22 like pairs (73%) in the measured order, where the mark was 75% and chance gives 50%. No other reagent or sort of surface was tested. Si(CH₃)₄, which doesn't react, lay above SiCl₄ on 5 of the 5 fluorides that have both values, where the mark was 5 of 6. No single step's measured barrier was found. RPBE has no dispersion term, so can put a state that dispersion binds, as it does a large adsorbed molecule, far too high. The methods' agreement is therefore also counted without it. A search with twice the effort and another seed led DFT to a highest saddle or a product over 0.1 eV lower in 8 of 28 repeated cases (by up to 1.19 eV), and to another sort of outcome in 3. On bare oxides alone, it found a lower one in 4 of 7. "], "members": [{"member": "Al(CH₃)₃", "note": "F* + Al(CH₃)₃ → CH₃* + AlF(CH₃)₂. The gas is bound as an adduct, by its Al to the surface's O. Its own record lists a doubt.", "r²SCAN+rVV10": -2.06, "HSE06-D3(BJ)": -2.09, "rev-vdW-DF2": -1.61, "RPBE": -0.37}, {"member": "AlCl(CH₃)₂", "note": "F* + AlCl(CH₃)₂ → CH₃* + AlFCl(CH₃). The gas is bound as an adduct, by its Al to the surface's F. Its own record lists a doubt.", "r²SCAN+rVV10": -2.35, "HSE06-D3(BJ)": -2.46, "rev-vdW-DF2": -1.96, "RPBE": -1.02, "ωB97M-V": -2.33}], "agreement": {"margin": 0.03, "all methods but RPBE": {"on_each_member's_sign": {"agree": 2, "disagree": 0}, "on_each_pair's_order": {"agree": 1, "disagree": 0}}, "all methods": {"on_each_member's_sign": {"agree": 2, "disagree": 0}, "on_each_pair's_order": {"agree": 1, "disagree": 0}}, "HSE06-D3(BJ) against r²SCAN+rVV10": {"on_each_member's_sign": {"agree": 2, "disagree": 0}, "on_each_pair's_order": {"agree": 1, "disagree": 0}, "mean_difference": -0.07, "mean_absolute_difference_as_percent_of_the_mean_size": 3.2, "mean_absolute_difference_in_changes_between_members_as_percent_of_their_mean_size": 27.6}, "rev-vdW-DF2 against r²SCAN+rVV10": {"on_each_member's_sign": {"agree": 2, "disagree": 0}, "on_each_pair's_order": {"agree": 1, "disagree": 0}, "mean_difference": 0.42, "mean_absolute_difference_as_percent_of_the_mean_size": 19.0, "mean_absolute_difference_in_changes_between_members_as_percent_of_their_mean_size": 20.7}, "RPBE against r²SCAN+rVV10": {"on_each_member's_sign": {"agree": 2, "disagree": 0}, "on_each_pair's_order": {"agree": 1, "disagree": 0}, "mean_difference": 1.51, "mean_absolute_difference_as_percent_of_the_mean_size": 68.5, "mean_absolute_difference_in_changes_between_members_as_percent_of_their_mean_size": 124.1}}}, {"quantity": "the reaction energy, in eV", "methods_and_checks": ["A model of a step in thermal atomic layer etching. Materials and reagents are varied systematically, so this pair needn't be a known or workable etch. A star marks what is bound to the surface. Each gas is the one written molecule, though some would condense or form dimers, as those of Al and Ga do strongly. Plane-wave PAW DFT on slabs in the DFT code, with no zero-point terms. A learned potential proposed the structures, r²SCAN+rVV10 converged them, and any other method is a single point on those. This sort missed our check against the temperatures at which chlorosilanes begin to exchange Cl for F on fluoride powders, which tests only an order. Over 14 cases, the path's highest point over the free reagent in r²SCAN+rVV10 put 16 of 22 like pairs (73%) in the measured order, where the mark was 75% and chance gives 50%. No other reagent or sort of surface was tested. Si(CH₃)₄, which doesn't react, lay above SiCl₄ on 5 of the 5 fluorides that have both values, where the mark was 5 of 6. No single step's measured barrier was found. RPBE has no dispersion term, so can put a state that dispersion binds, as it does a large adsorbed molecule, far too high. The methods' agreement is therefore also counted without it. A search with twice the effort and another seed led DFT to a highest saddle or a product over 0.1 eV lower in 8 of 28 repeated cases (by up to 1.19 eV), and to another sort of outcome in 3. On bare oxides alone, it found a lower one in 4 of 7. "], "members": [{"member": "Al(CH₃)₃", "note": "F* + Al(CH₃)₃ → CH₃* + AlF(CH₃)₂. Its own record lists a doubt.", "r²SCAN+rVV10": -0.09, "HSE06-D3(BJ)": -0.19, "rev-vdW-DF2": -0.21, "RPBE": -0.03}, {"member": "AlCl(CH₃)₂", "note": "F* + AlCl(CH₃)₂ → CH₃* + AlFCl(CH₃). Its own record lists a doubt.", "r²SCAN+rVV10": 0.07, "HSE06-D3(BJ)": -0.03, "rev-vdW-DF2": -0.04, "RPBE": 0.13, "ωB97M-V": 0.03}], "agreement": {"margin": 0.03, "all methods but RPBE": {"on_each_member's_sign": {"agree": 1, "disagree": 1}, "on_each_pair's_order": {"agree": 1, "disagree": 0}}, "all methods": {"on_each_member's_sign": {"agree": 0, "disagree": 1, "too_close_to_tell": 1}, "on_each_pair's_order": {"agree": 1, "disagree": 0}}, "HSE06-D3(BJ) against r²SCAN+rVV10": {"on_each_member's_sign": {"agree": 1, "disagree": 0, "too_close_to_tell": 1}, "on_each_pair's_order": {"agree": 1, "disagree": 0}, "mean_difference": -0.1, "mean_absolute_difference_as_percent_of_the_mean_size": 125.0, "mean_absolute_difference_in_changes_between_members_as_percent_of_their_mean_size": 0.0}, "rev-vdW-DF2 against r²SCAN+rVV10": {"on_each_member's_sign": {"agree": 1, "disagree": 1}, "on_each_pair's_order": {"agree": 1, "disagree": 0}, "mean_difference": -0.115, "mean_absolute_difference_as_percent_of_the_mean_size": 143.8, "mean_absolute_difference_in_changes_between_members_as_percent_of_their_mean_size": 6.2}, "RPBE against r²SCAN+rVV10": {"on_each_member's_sign": {"agree": 1, "disagree": 0, "too_close_to_tell": 1}, "on_each_pair's_order": {"agree": 1, "disagree": 0}, "mean_difference": 0.06, "mean_absolute_difference_as_percent_of_the_mean_size": 75.0, "mean_absolute_difference_in_changes_between_members_as_percent_of_their_mean_size": 0.0}}}]}